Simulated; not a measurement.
{"formula": "Ca2TeSe", "space_group": "R-3m", "property": "large polarons", "method": {"name": "r²SCAN+rVV10, by Fröhlich's model and Feynman's solution of it, from the band masses, the Born charges and the vibrations at Γ, with the response to a field in r²SCAN", "program": "dft", "known_error": "In our tests on six simple semiconductors and halides, the electrons' coupling lay within 20% of the value that follows from measurements in five (listed by Devreese, arXiv:cond-mat/0004497) and was half of it in CuCl (whose measured phonon we took from memory), and holes, edges of d or f bands and compounds of Pb, Bi or Po weren't tested."}, "notes": ["Spin–orbit coupling is left out. Where an edge is made of the levels of Te or Se, other than s levels, it can change that carrier's mass severalfold, and the other values change with the mass.", "Masses are in electron masses, at the polar phonons' energy from each band edge, and α is the Fröhlich coupling. The model leaves out short-range forces, which can trap a carrier whatever its α.", "Here k is in the reciprocal vectors of the cell that is given.", "The remaining notes are on the crystal's structure and ground state.", "The gap in r²SCAN+rVV10 is typically 20 to 30% too narrow, by our tests.", "With spin–orbit coupling a gap in r²SCAN+rVV10 is usually too narrow, so it needn't be nearer the real one than the gap without."], "values": {"electron_frohlich_coupling": 1.23, "electron_polaron_binding_meV": 38, "electron_polaron_mass_m_e": 0.48, "hole_frohlich_coupling": 1.36, "hole_polaron_binding_meV": 42, "hole_polaron_mass_m_e": 0.72, "mean_longitudinal_polar_phonon_meV": 30}, "structure": {"cell": {"a": 4.328, "c": 21.281}, "sites": [["Ca", "6c", 0, 0, 0.2445], ["Te", "3a", 0, 0, 0], ["Se", "3b", 0, 0, 0.5]], "relaxed_in": "r²SCAN+rVV10", "starting_structure": "a calculated one from the Alexandria database"}, "ground_state": {"method": "r²SCAN+rVV10", "program": "dft", "energy_above_hull_meV_per_atom": 21, "magnetic_order": "none"}, "notes_on_the_results": {"notes": ["ε∞ is 5.59 and ε₀ is 11.2, and 1/ε∞ − 1/ε₀, as a mean over directions, is 0.0894. The longitudinal polar modes that screen most lie at about 30 meV.", "Electrons, at the zone-boundary point k = (0, 0.5, 1): the conductivity mass is 0.37, and α uses ⟨√m⟩² = 0.42. Summed over the polar modes, α is 1.23, and with a mean phonon of 30 meV the length √(ħ/2mω) is 17.3 Å. The polaron is bound by 37.8 meV, and its mass is 0.48. With the band's anisotropy, the coupling is taken to add to the polaron's mass as α = 1.40 would in a round band. By direction and band, the masses run from about 0.27 to 1.4 or more, so one mass stands for them only roughly.", "Holes, at Γ: the conductivity mass is 0.55, and α uses ⟨√m⟩² = 0.52, over 2 bands. Summed over the polar modes, α is 1.36, and with a mean phonon of 30 meV the length √(ħ/2mω) is 15.6 Å. The polaron is bound by 42.0 meV, and its mass is 0.72. By direction and band, the masses run from about 0.19 to 1.0 or more, so one mass stands for them only roughly."]}, "run_times": {"this_property": ["r²SCAN+rVV10 finite-difference Γ-point phonons with their ground state (4 atoms, 196 k-points): 14 s on 16 vCPUs (AMD EPYC).", "r²SCAN DFPT permittivity and Born charges with their ground state (4 atoms, 196 k-points, further k-points of its own for the field's response): 25 s on 4 vCPUs (AMD EPYC).", "r²SCAN+rVV10 single point with band energies, 2 runs (4 atoms, 108 k-points): 6 s (bands at 98 k-points) and 6 s (bands at 56 k-points) on 4 vCPUs (AMD EPYC).", "Together these used 6.2 vCPU-minutes."]}}